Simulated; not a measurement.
{"formula": "CrFeGe2", "space_group": "P2_1", "property": "magnetic ground state among collinear orders", "method": {"name": "r²SCAN", "program": "dft", "known_error": "On metals of V to Ni other than oxides and halides in our tests, it told rightly whether a magnet has a net moment or is an antiferromagnet in 82 of 96, made strong magnets' net moments 14% too large on average, and gave moments to 13 of 22 that have no magnetic order. Its competing phases and elements may have used any of our builds. Put on one zero, their energies agreed within 0.13 meV per atom in nine of ten, but about one magnetic run in fifty ended in another state."}, "notes": ["The moments are spins alone, and a site's is that within a sphere whose radius is about 0.4 of its atom's shortest bond.", "A label such as Ge1 counts that element's sites, in the structure's order.", "Moments that are too large can reverse the polarisation's sign, as they do in iron.", "r²SCAN puts the magnetic metals Cr, Fe and Co too low in energy beside many of their compounds, so one that has been made can seem unstable, most of all where that element is among its competing phases.", "In our tests r²SCAN made most magnetic metals' net moments too large, a few by over half. A weak moment can be several times too large, and even a large one may not be real."], "caution": "Some of these results are doubtful; see the notes after them.", "structure": {"cell": {"a": 4.727, "b": 4.8, "c": 4.746, "beta": 91.26}, "sites": [["Cr", "2a", 0.1485, 0, 0.1198], ["Fe", "2a", 0.3662, 0.7252, 0.618], ["Ge", "2a", 0.1573, 0.2038, 0.5969], ["Ge", "2a", 0.3399, 0.5184, 0.0953]], "relaxed_in": "r²SCAN", "starting_structure": "a calculated one from the Materials Project"}, "values": {"magnetic_order": "ferromagnetic", "kind_of_order_is_decided_in_this_method": true, "net_moment_μB_per_formula_unit": 4.03, "magnetisation_T": 0.87, "site_moments_μB": {"Cr": 2.02, "Fe": 2.33, "Ge1": -0.12, "Ge2": -0.11}, "spin_polarisation_at_fermi_level_percent": -68, "list_of_orders": [{"order": "parallel spins", "energy_meV_per_magnetic_atom": 0}, {"order": "spins opposed in none of the Cr–Fe pairs at 2.80 Å, none at 2.88 Å, none at 2.93 Å and all at 2.96 Å", "energy_meV_per_magnetic_atom": 30}, {"order": "spins opposed in none of the Cr–Fe pairs at 2.80 Å, none at 2.88 Å, all at 2.93 Å and none at 2.96 Å", "energy_meV_per_magnetic_atom": 39}, {"order": "spins opposed in none of the Cr–Fe pairs at 2.80 Å, all at 2.88 Å, none at 2.93 Å and none at 2.96 Å", "energy_meV_per_magnetic_atom": 62}, {"order": "spins opposed in all of the Cr–Fe pairs at 2.80 Å, none at 2.88 Å, none at 2.93 Å and none at 2.96 Å", "energy_meV_per_magnetic_atom": 91}, {"order": "Cr opposed to Fe (spins opposed in all of the Cr–Fe pairs at 2.80 Å, all at 2.88 Å, all at 2.93 Å and all at 2.96 Å)", "energy_meV_per_magnetic_atom": 169}]}, "ground_state": {"method": "r²SCAN", "program": "dft", "energy_above_hull_meV_per_atom": 93}, "notes_on_the_results": {"notes": ["By their coarse meshes of k-points, the list's energies can be several meV off.", "The polarisation is averaged over about 0.1 eV, and is negative since it favours the minority spin.", "This is the lowest state found from 23 collinear starts. The list's distances and energies, per Cr or Fe atom, are from rougher runs with fewer k-points, on the structure relaxed from parallel spins. With the two compared states relaxed and with the full k-points, the best other state lies 12.3 meV per Cr or Fe atom higher. The list leaves out further states, from +74 up."]}}